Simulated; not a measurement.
{"formula": "Rb3TlO3", "space_group": "C2/m", "property": "orbital make-up of the electronic states", "method": {"name": "r²SCAN, with Löwdin's projections of the states", "program": "our DFT code", "known_error": "In our tests on 61 crystals, our DFT code and VASP agreed within 0.05 eV on a centre and 1 point on a share nine times in ten, but another choice of orbitals often changes a share by 10 to 60% of itself, and typically moves a centre by 0.1 eV, or by 0.3 for an early metal's d and 0.7 for a metal's p."}, "notes": ["Our DFT code projects the states on free atoms' orbitals, made orthogonal by Löwdin's method, and our own script averages over energy, so counts and shares are approximate.", "A shell's centre is the mean energy of the middle 80% of its filled states, over all its element's atoms, and its marks are the means around their 10% and 90% points. Its count includes its share of the bonds, so a formally empty shell has one too.", "What a shell has below the lowest energy that is counted, as in the 2s bands of N, O and F, is left out, so its count can be short.", "Energies are from the valence-band top, and states are counted down to −12 eV, or −17 for Rb 4p and Tl 6s. A shell may have gaps between its marks, so its centre is a mean and needn't be a level. Weight in a distant band can pull a mark far out, and the centre too.", "The shares of the highest filled and the lowest empty state are means over any states that are degenerate with them. Those within 0.3 eV can differ, since a flatter band nearby can outweigh that state.", "These states are calculated without spin–orbit coupling, which would split Rb 4p and Tl 6p.", "The remaining notes are on the crystal's structure and ground state.", "The gap in r²SCAN is typically 20 to 30% too narrow, by our tests."], "caution": "Some of these results are doubtful; see the notes after them.", "structure": {"cell": {"a": 7.773, "b": 11.944, "c": 6.968, "beta": 100.19}, "sites": [["Rb", "4g", 0, 0.1891, 0], ["Rb", "4h", 0, 0.2524, 0.5], ["Rb", "4i", 0.3668, 0, 0.1458], ["Tl", "4i", 0.1903, 0, 0.6437], ["O", "4i", 0.0919, 0, 0.3245], ["O", "8j", 0.1886, 0.3527, 0.2261]], "relaxed_in": "r²SCAN", "starting_structure": "a guess, made by putting other elements into another crystal's structure, and relaxing or resizing it with learned potentials"}, "values": {"filled_shells": {"Rb 4p": {"electrons_per_atom": 5.9, "centre_eV": -10.07, "lower_mark_eV": -10.6, "upper_mark_eV": -9.5}, "Tl 6s": {"electrons_per_atom": 1.0, "centre_eV": -4.54, "lower_mark_eV": -9.1, "upper_mark_eV": -4.3}, "Tl 6p": {"electrons_per_atom": 0.9, "centre_eV": -1.96, "lower_mark_eV": -7.9, "upper_mark_eV": -1.0}, "O 2p": {"electrons_per_atom": 5.1, "centre_eV": -0.75, "lower_mark_eV": -3.0, "upper_mark_eV": -0.1}}, "shares_within_0.3_eV_of_the_valence_band_top_percent": {"O 2p": 93, "the rest": 7}, "shares_within_0.3_eV_of_the_conduction_band_bottom_percent": {"O 2p": 33, "Tl 6s": 11, "Tl 6p": 1, "the rest": 56}, "shares_of_the_highest_filled_state_percent": {"O 2p": 94, "the rest": 6}, "shares_of_the_lowest_empty_state_percent": {"O 2p": 29, "Tl 6s": 9, "Tl 6p": 1, "the rest": 61}}, "ground_state": {"method": "r²SCAN", "program": "our DFT code", "energy_above_hull_meV_per_atom": 9, "magnetic_order": "none"}, "notes_on_the_results": {"notes": ["The highest energy at which Rb 4p holds most of the states is −9.54 eV, with no empty range between that and the next filled states.", "The rest of the states lies in shells that aren't named, such as most elements' outer s, or in no orbital, as between the atoms. At the conduction-band bottom it is so large that the named shells are a poor description. Most metals' empty p shells aren't projected on, so their neighbours' counts and shares take in part of that weight.", "The remaining notes are on the crystal's structure and ground state.", "The crystal lies 9 meV per atom above another structure of this formula, one from the Materials Project in space group P2_1/c."]}, "run_times": {"this_property": ["Our DFT code, r²SCAN single point with density of states (14 atoms, 4×4×4 k-mesh, 648-point k-mesh for the density of states): 43 s on 16 vCPUs (Intel Xeon)."]}}